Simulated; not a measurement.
{"formula": "Ba3SrSn2O6", "space_group": "P-3m1", "property": "electronic permittivity and Born charges", "method": {"name": "HSE06 perturbation theory, with the ions held, on the structure from r²SCAN", "program": "dft", "known_error": "In our tests of HSE06 on 19 crystals without moments, the electronic permittivity was typically 2% from the measured one, and at worst 35% too low."}, "notes": ["The indices and the reflectance, at normal incidence, hold well below the gap and above the vibrations, and the polarisability is by Clausius and Mossotti's relation. A single permittivity is a mean over directions, and the single index and the reflectance follow from the mean electronic permittivity. The principal indices are listed lowest first, and the birefringence is their spread.", "Tensors have x along a and y in the plane of a and b, and a Born tensor is that of the atom at its site's listed position, with a row for each direction of the field. An element's sites are numbered in the structure's order.", "The values leave out spin–orbit coupling.", "The remaining notes are on the crystal's structure and ground state.", "The gap in r²SCAN is typically 20 to 30% too narrow, by our tests."], "caution": "Some of these results are doubtful; see the notes after them.", "values": {"electronic_permittivity": 4.23, "refractive_index": 2.06, "principal_refractive_indices": [2.036, 2.068, 2.068], "birefringence": 0.032, "reflectance_below_the_gap": 0.12, "electronic_polarisability_Å3_per_formula_unit": 29.8, "electronic_permittivity_tensor": [[4.28, 0, 0], [0, 4.28, 0], [0, 0, 4.15]], "born_charges_e": [{"site": "Ba1", "mean": 2.93, "tensor": [[2.95, 0, 0], [0, 2.95, 0], [0, 0, 2.89]]}, {"site": "Ba2", "mean": 2.51, "tensor": [[2.38, 0, 0], [0, 2.38, 0], [0, 0, 2.77]]}, {"site": "Sr", "mean": 2.82, "tensor": [[2.81, 0, 0], [0, 2.81, 0], [0, 0, 2.84]]}, {"site": "Sn", "mean": 1.73, "tensor": [[1.62, 0, 0], [0, 1.62, 0], [0, 0, 1.96]]}, {"site": "O", "mean": -2.37, "tensor": [[-2.59, 0.52, -0.74], [0.52, -1.99, 0.43], [-0.25, 0.14, -2.53]]}]}, "structure": {"cell": {"a": 6.256, "c": 7.099}, "sites": [["Ba", "1a", 0, 0, 0], ["Ba", "2d", "1/3", "2/3", 0.3818], ["Sr", "1b", 0, 0, 0.5], ["Sn", "2d", "1/3", "2/3", 0.8617], ["O", "6i", 0.1772, 0.8228, 0.7043]], "relaxed_in": "r²SCAN", "starting_structure": "a calculated one from the Alexandria database"}, "ground_state": {"method": "r²SCAN", "program": "dft", "energy_above_hull_meV_per_atom": 14, "magnetic_order": "none"}, "notes_on_the_results": {"notes": ["The structure's stability wasn't tested in HSE06. In r²SCAN a vibration at Γ is imaginary, at 124i cm⁻¹."]}, "run_times": {"this_property": ["HSE06 single point (12 atoms, 18 k-points): 10 s on 16 vCPUs (Intel Xeon).", "HSE06 DFPT permittivity and Born charges with their ground state (12 atoms, 18 k-points, further k-points of its own for the field's response): 57 s on 16 vCPUs (AMD EPYC).", "Together these used 18 vCPU-minutes."]}}